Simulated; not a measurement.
{"formula": "EuGdAuTe3", "space_group": "P2_1/m", "property": "orbital make-up of the electronic states", "method": {"name": "r²SCAN+rVV10, with Löwdin's projections of the states", "program": "our DFT code", "known_error": "In our tests on 61 crystals, our DFT code and VASP agreed within 0.05 eV on a centre and 1 point on a share nine times in ten, but another choice of orbitals often changes a share by 10 to 60% of itself, and typically moves a centre by 0.1 eV, or by 0.3 for an early metal's d and 0.7 for a metal's p."}, "notes": ["Our DFT code projects the states on free atoms' orbitals, made orthogonal by Löwdin's method, and our own script averages over energy, so counts and shares are approximate.", "A shell's centre is the mean energy of the middle 80% of its filled states, over all its element's atoms, and its marks are the means around their 10% and 90% points. Its count includes its share of the bonds, so a formally empty shell has one too.", "r²SCAN puts Gd's filled 4f states about 3 eV too high, and its empty ones too low.", "Energies are from the Fermi level, and states are counted down to −12 eV, or −17 for Eu 5d, Gd 5d, Te 5s and Te 5p. A shell may have gaps between its marks, so its centre is a mean and needn't be a level. Weight in a distant band can pull a mark far out, and the centre too.", "Densities of states are of both spins, and are converged to about 5%, except beside narrow peaks and in dips. Those at the Fermi level are averaged over about 0.1 eV, so beside a steep edge they take in its tail.", "Most metals' empty p shells aren't projected on, so their neighbours' counts and shares take in part of that weight.", "The d shells of Eu and Gd are wide enough to take in part of the neighbours' states, so their weight in the filled states and at the Fermi level can be too high.", "The remaining notes are on the crystal's structure and ground state.", "r²SCAN can make the volume of a compound of divalent Eu 5% too small."], "caution": "Some of these results are doubtful; see the notes after them.", "values": {"filled_shells": {"Eu 5d": {"electrons_per_atom": 1.5, "centre_eV": null, "lower_mark_eV": null, "upper_mark_eV": -1.6}, "Eu 4f": {"electrons_per_atom": 6.9, "centre_eV": -0.16, "lower_mark_eV": -0.2, "upper_mark_eV": -0.1}, "Gd 5d": {"electrons_per_atom": 2.0, "centre_eV": null, "lower_mark_eV": null, "upper_mark_eV": -1.8}, "Gd 4f": {"electrons_per_atom": 7.1, "centre_eV": -6.09, "lower_mark_eV": -6.1, "upper_mark_eV": -6.0}, "Au 5d": {"electrons_per_atom": 9.7, "centre_eV": -4.79, "lower_mark_eV": -5.8, "upper_mark_eV": -2.7}, "Te 5s": {"electrons_per_atom": 1.7, "centre_eV": -11.69, "lower_mark_eV": -12.2, "upper_mark_eV": -9.7}, "Te 5p": {"electrons_per_atom": 4.5, "centre_eV": -3.13, "lower_mark_eV": -5.3, "upper_mark_eV": -1.6}}, "states_at_the_fermi_level_per_eV_per_atom": 0.17, "mean_states_per_eV_per_atom_in_ranges_from_the_fermi_level": {"−1.5 to 0 eV": 0.91, "−0.3 to 0 eV": 3.88, "0 to 0.3 eV": 0.049, "0 to 1.5 eV": 1.06}, "shares_at_the_fermi_level_percent": {"Eu 4f": 95, "Te 5p": 3, "Gd 5d": 1, "Eu 5d": 1}, "states_at_the_fermi_level_per_eV_per_atom_of_its_element": {"Eu 5d": 0.008, "Eu 4f": 0.99, "Gd 5d": 0.01, "Gd 4f": 0.0, "Au 5d": 0.003, "Te 5s": 0.0, "Te 5p": 0.009}}, "structure": {"cell": {"a": 8.476, "b": 4.328, "c": 10.177, "beta": 103.41}, "sites": [["Eu", "2e", 0.2086, 0.25, 0.2782], ["Gd", "2e", 0.6827, 0.25, 0.1699], ["Au", "2e", 0.0905, 0.25, 0.5872], ["Te", "2e", 0.0689, 0.25, 0.8557], ["Te", "2e", 0.5818, 0.25, 0.852], ["Te", "2e", 0.7195, 0.25, 0.4748]], "relaxed_in": "r²SCAN+rVV10", "starting_structure": "a calculated one from the Open Quantum Materials Database"}, "ground_state": {"method": "r²SCAN+rVV10", "program": "our DFT code", "energy_above_hull_meV_per_atom": 5, "magnetic_order": "ferromagnetic", "kind_of_order_is_decided_in_this_method": false}, "notes_on_the_results": {"notes": ["Part of Eu 5d lies far down, among the s bands, which pull its lower mark down to −11.7 eV, and can pull its centre too, which comes out at −4.34 eV, so neither is given as a value.", "Part of Gd 5d lies far down, among the s bands, which pull its lower mark down to −10.0 eV, and can pull its centre too, which comes out at −3.67 eV, so neither is given as a value.", "Averaged over about 0.1 eV, the curve that gives the ranges' means has 1.016 at its own Fermi level, so the figures at the Fermi level depend much on how the states are smeared and sampled.", "Within 1.5 eV of the Fermi level the density of states, per eV and atom and averaged over about 0.1 eV, is highest (5.54) at −0.15 eV. It stays above half of that from −0.28 to −0.08 eV. Within 1.5 eV of the Fermi level it is lowest (0.002) at −0.50 eV.", "These states are calculated without spin–orbit coupling, which would split Au 5d, Eu 4f, Gd 4f and Te 5p.", "The remaining notes are on the crystal's structure and ground state.", "The magnetic order is undecided, since the lowest states are too close to rank with confidence.", "r²SCAN puts europium's filled 4f states too high, which often closes a gap, and then makes its magnetic order unreliable. In that functional the crystal's electrons nearly fill whole bands, so the real one may well be a semiconductor.", "Spin–orbit coupling takes the ground state's density of states at the Fermi level from 0.17 to 0.55 per eV per atom. So large a change may come from a sharp peak, and is then unreliable.", "r²SCAN+rVV10 can choose the wrong magnetic order in a metal."]}, "run_times": {"this_property": ["Our DFT code, r²SCAN+rVV10 single point with density of states (12 atoms, 160 k-points, 840-point k-mesh for the density of states, spin-polarised): 31 min on 16 vCPUs (Intel Xeon).", "Our DFT code, r²SCAN+rVV10 single point with density of states, 2 runs (12 atoms, 840-point k-mesh for the density of states, spin-polarised): 13 min (546 k-points) and 53 min (160 k-points) on 32 vCPUs (Intel Xeon).", "Our DFT code, r²SCAN+rVV10 single point with density of states, with its SCF unconverged (12 atoms, 546 k-points, 840-point k-mesh for the density of states, spin-polarised): 27 min on 16 vCPUs (Intel Xeon).", "Together these used 50 vCPU-hours."]}}